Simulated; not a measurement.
{"formula": "CeHBr2", "space_group": "R3m", "property": "relaxed structure and formation energy", "method": {"name": "r²SCAN+rVV10", "program": "dft", "known_error": "On layered crystals in our tests, it missed measured formation enthalpies by 0.08 eV per atom and volumes by 1.9% on average. Its competing phases and elements may have used any of our builds. Put on one zero, their energies agreed within 0.13 meV per atom in nine of ten, but about one magnetic run in fifty ended in another state."}, "notes": ["A learned potential took the relaxation's first steps, and DFT finished it. No distortion of lower symmetry was looked for, except any that an order of spins or orbitals brings, so the crystal may be unstable against one.", "The hull is built from a list of measured and predicted phases of these elements, in the same method. Most of those were relaxed by a learned potential and then loosely by DFT, which in a few left the potential's cell as it was.", "The formation energy leaves out zero-point energy, which matters with so much hydrogen.", "A label such as Br1 counts that element's sites, in the structure's order.", "The formation energy is relative to fcc Ce, H₂ molecules and solid Br₂.", "r²SCAN leaves the 4f electron of trivalent Ce at the Fermi level, which can make an insulator a metal. A partly filled 4f shell has several states in r²SCAN, and a calculation can end in one that is up to 0.1 eV per atom above the lowest.", "Its gap is called direct or indirect in the zone of the magnetic cell, which is 4 times as large as the crystal's primitive cell and folds its bands.", "r²SCAN+rVV10 can choose the wrong magnetic order, or give one to a crystal that really has none.", "The moment on Ce is the spin alone, without the orbital moment, which opposes the spin and is usually larger."], "caution": "Some of these results are doubtful; see the notes after them.", "structure": {"cell": {"a": 4.033, "c": 20.999}, "sites": [["Ce", "3a", 0, 0, 0], ["H", "3a", 0, 0, 0.3333], ["Br", "3a", 0, 0, 0.5741], ["Br", "3a", 0, 0, 0.7592]], "relaxed_in": "r²SCAN+rVV10", "before_relaxation": {"source": "a calculated one from the Open Quantum Materials Database", "space_group": "R3m", "cell": {"a": 4.078, "c": 22.503}, "sites": [["Ce", "3a", 0, 0, 0], ["H", "3a", 0, 0, 0.3333], ["Br", "3a", 0, 0, 0.5791], ["Br", "3a", 0, 0, 0.7542]]}}, "values": {"formation_energy_eV_per_atom": -1.743, "energy_above_hull_meV_per_atom": 0, "cohesive_energy_eV_per_atom": 4.15, "band_gap_eV": 0.92, "gap_is_direct": false, "least_direct_gap_eV": 0.93, "density_g_per_cm3": 5.07, "volume_Å3_per_atom": 24.65, "magnetic_order": "antiferromagnetic", "kind_of_order_is_decided_in_this_method": false, "net_moment_μB_per_formula_unit": 0.0, "dimensions_of_bonding": 2, "is_polar": true, "nearest_neighbours_Å": {"Ce–H": 2.33, "Ce–Br": 3.03}, "neighbours": {"Ce": "3 H at 2.33 Å and 6 Br at 3.03 Å", "H": "3 Ce at 2.33 Å", "Br1": "3 Ce at 3.03 Å", "Br2": "3 Ce at 3.03 Å"}, "lowest_mixture_of_other_formulas": [{"formula": "CeBr3", "space_group": "P6_3/m", "share_of_atoms": 0.5, "formation_energy_eV_per_atom": -2.185, "structure_is_from": "the Materials Project"}, {"formula": "CeH2Br", "space_group": "R-3m", "share_of_atoms": 0.5, "formation_energy_eV_per_atom": -1.206, "structure_is_by_analogy": true}], "energy_above_that_mixture_meV_per_atom": -48}, "notes_on_the_results": {"notes": ["Through its 3 H and 6 Br, Ce shares faces with 6 Ce.", "The strongest bonds, judged by their lengths, form layers, and the shortest contact between those is Br–Br at 3.89 Å.", "Another structure of this formula, one built by analogy with a form of LaHBr₂, in space group P6_3/mmc, lies 1 meV per atom above the crystal, which counts as a tie, and has nearly the same volume.", "The magnetic order is undecided, since the states that were compared may fill their orbitals differently.", "Beside the open 4f shell of trivalent Ce, the gap in r²SCAN+rVV10 usually opens at the 4f levels, and one of this size was typically a third of HSE06's in our tests."]}, "run_times": {"relaxation_and_ground_state": ["The learned potential PET-MAD, first guess at the structure, which DFT may not use (4 atoms): 12 s on 4 vCPUs (Intel Xeon).", "r²SCAN+rVV10 single point, 9 runs (spin-polarised): from 12 s (4 atoms, 196 k-points, light settings) to 45 s (4 atoms, 400 k-points) on 4 vCPUs (AMD EPYC), summing to 3.5 min.", "r²SCAN+rVV10 single point, 2 runs (spin-polarised): 62 s (16 atoms, 64 k-points, light settings) and 66 s (8 atoms, 200 k-points) on 16 vCPUs (AMD EPYC).", "r²SCAN+rVV10 relaxation (4 atoms, 242 k-points, spin-polarised, 7 steps): 1.7 min on 4 vCPUs (AMD EPYC).", "r²SCAN+rVV10 relaxation, 6 runs (spin-polarised): from 32 s (4 atoms, 400 k-points, 2 steps) to 8.9 min (8 atoms, 256 k-points, 7 steps) on 16 vCPUs (AMD EPYC), summing to 27 min.", "r²SCAN+rVV10 relaxation (16 atoms, 128 k-points, spin-polarised, 2 steps): 2.4 min on 32 vCPUs (AMD EPYC).", "r²SCAN+rVV10 single point (4 atoms, 108 k-points, light settings): 4 s on 4 vCPUs (AMD EPYC).", "r²SCAN+rVV10 relaxation, with its SCF unconverged, 2 runs (spin-polarised, 3 steps): 4.2 min (8 atoms, 256 k-points) and 8.1 min (16 atoms, 128 k-points) on 16 vCPUs.", "r²SCAN+rVV10 single point with band energies, 2 runs (16 atoms, 128 k-points, spin-polarised): 4.2 min (bands at 129 k-points) and 4.4 min (bands at 56 k-points) on 16 vCPUs (AMD EPYC).", "Together these used 15 vCPU-hours."]}}